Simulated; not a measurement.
{"series": "recombinative desorption, as the crystal changes (reaction: Cl* + H* → HCl(g); face: (001)-2×1; cover of the other sites: H; site: the two atoms of one dimer; strain: strained by +1.5% in its plane)", "what_changes": "the crystal", "about": "These values are gathered from the members' own records, and the series may have further members that aren't given here. A pair of members is compared in the methods that have both. The methods disagree on it if two put it in opposite orders, each by more than any stated margin, and it's otherwise too close to tell if one is within that margin. Signs are counted likewise. A percentage is null where the mean size is within the margin. Agreement between methods doesn't show that they're right.", "quantities": [{"quantity": "the largest rise on the whole way from the reactants to the products, any desorption included, in eV", "methods_and_checks": ["Plane-wave PAW DFT on slabs in the DFT code, with no zero-point terms. A learned potential proposed the structures, r²SCAN+rVV10 converged them, and any other method is a single point on those. This sort of step missed our check against measurements. Against 6 measured barriers to the desorption of H₂ from Si, Ge and diamond, and of HCl and HBr from Ge, with zero-point terms added and the lowest of our mechanisms for each, r²SCAN+rVV10 was off by 0.33 eV on average (15% of their mean size), and too high in 4. On the same structures the error was 0.34 eV (15%) in HSE06-D3(BJ), 0.43 eV (19%) in rev-vdW-DF2, 0.49 eV (21%) in RPBE. Of 8 differences over 0.3 eV between those cases, r²SCAN+rVV10 had the right sign in 8, and was off by 0.63 eV (39%) on average. Most of the references rest on desorption peaks with an assumed prefactor, and are uncertain by about 15%. The largest misses, on diamond, are each for one mechanism. RPBE has no dispersion term, so can put a state that dispersion binds, as it does a large adsorbed molecule, far too high. The methods' agreement is therefore also counted without it. A value “on a cluster” is a hybrid's on the slab, corrected to the named method on a cluster that is cut from it, and so isn't independent of that hybrid's."], "members": [{"member": "Ge, at the two atoms of one dimer (Ge–Cl and Ge–H)", "note": "No saddle was found.", "r²SCAN+rVV10": 2.12, "HSE06-D3(BJ)": 2.08, "rev-vdW-DF2": 1.72, "RPBE": 1.46, "ωB97M-V on a cluster": 2.16}, {"member": "Si, at the two atoms of one dimer (Si–Cl and Si–H)", "note": "No saddle was found. Its own record lists a doubt. In one of its states a bare dimer is flat, and the methods disagree on what that costs.", "r²SCAN+rVV10": 3.06, "CCSD(T) on a cluster": 2.95, "HSE06-D3(BJ)": 3.0, "rev-vdW-DF2": 2.81, "RPBE": 2.52, "ωB97M-V on a cluster": 3.12}], "agreement": {"margin": 0.03, "all methods but RPBE and ωB97M-V on a cluster and CCSD(T) on a cluster": {"on_each_member's_sign": {"agree": 2, "disagree": 0}, "on_each_pair's_order": {"agree": 1, "disagree": 0}}, "all methods": {"on_each_member's_sign": {"agree": 2, "disagree": 0}, "on_each_pair's_order": {"agree": 1, "disagree": 0}}, "HSE06-D3(BJ) against r²SCAN+rVV10": {"on_each_member's_sign": {"agree": 2, "disagree": 0}, "on_each_pair's_order": {"agree": 1, "disagree": 0}, "mean_difference": -0.05, "mean_absolute_difference_as_percent_of_the_mean_size": 1.9, "mean_absolute_difference_in_changes_between_members_as_percent_of_their_mean_size": 2.1}, "rev-vdW-DF2 against r²SCAN+rVV10": {"on_each_member's_sign": {"agree": 2, "disagree": 0}, "on_each_pair's_order": {"agree": 1, "disagree": 0}, "mean_difference": -0.325, "mean_absolute_difference_as_percent_of_the_mean_size": 12.5, "mean_absolute_difference_in_changes_between_members_as_percent_of_their_mean_size": 16.0}, "RPBE against r²SCAN+rVV10": {"on_each_member's_sign": {"agree": 2, "disagree": 0}, "on_each_pair's_order": {"agree": 1, "disagree": 0}, "mean_difference": -0.6, "mean_absolute_difference_as_percent_of_the_mean_size": 23.2, "mean_absolute_difference_in_changes_between_members_as_percent_of_their_mean_size": 12.8}, "ωB97M-V on a cluster against r²SCAN+rVV10": {"on_each_member's_sign": {"agree": 2, "disagree": 0}, "on_each_pair's_order": {"agree": 1, "disagree": 0}, "mean_difference": 0.05, "mean_absolute_difference_as_percent_of_the_mean_size": 1.9, "mean_absolute_difference_in_changes_between_members_as_percent_of_their_mean_size": 2.1}}}, {"quantity": "the reaction energy, in eV", "methods_and_checks": ["Plane-wave PAW DFT on slabs in the DFT code, with no zero-point terms. A learned potential proposed the structures, r²SCAN+rVV10 converged them, and any other method is a single point on those. This sort of step missed our check against measurements. Against 6 measured barriers to the desorption of H₂ from Si, Ge and diamond, and of HCl and HBr from Ge, with zero-point terms added and the lowest of our mechanisms for each, r²SCAN+rVV10 was off by 0.33 eV on average (15% of their mean size), and too high in 4. On the same structures the error was 0.34 eV (15%) in HSE06-D3(BJ), 0.43 eV (19%) in rev-vdW-DF2, 0.49 eV (21%) in RPBE. Of 8 differences over 0.3 eV between those cases, r²SCAN+rVV10 had the right sign in 8, and was off by 0.63 eV (39%) on average. Most of the references rest on desorption peaks with an assumed prefactor, and are uncertain by about 15%. The largest misses, on diamond, are each for one mechanism. RPBE has no dispersion term, so can put a state that dispersion binds, as it does a large adsorbed molecule, far too high. The methods' agreement is therefore also counted without it. A value “on a cluster” is a hybrid's on the slab, corrected to the named method on a cluster that is cut from it, and so isn't independent of that hybrid's."], "members": [{"member": "Ge, at the two atoms of one dimer (Ge–Cl and Ge–H)", "r²SCAN+rVV10": 2.12, "HSE06-D3(BJ)": 2.08, "rev-vdW-DF2": 1.72, "RPBE": 1.46, "ωB97M-V on a cluster": 2.16}, {"member": "Si, at the two atoms of one dimer (Si–Cl and Si–H)", "note": "Its own record lists a doubt. In one of its states a bare dimer is flat, and the methods disagree on what that costs.", "r²SCAN+rVV10": 3.06, "CCSD(T) on a cluster": 2.95, "HSE06-D3(BJ)": 3.0, "rev-vdW-DF2": 2.81, "RPBE": 2.52, "ωB97M-V on a cluster": 3.12}], "agreement": {"margin": 0.03, "all methods but RPBE and ωB97M-V on a cluster and CCSD(T) on a cluster": {"on_each_member's_sign": {"agree": 2, "disagree": 0}, "on_each_pair's_order": {"agree": 1, "disagree": 0}}, "all methods": {"on_each_member's_sign": {"agree": 2, "disagree": 0}, "on_each_pair's_order": {"agree": 1, "disagree": 0}}, "HSE06-D3(BJ) against r²SCAN+rVV10": {"on_each_member's_sign": {"agree": 2, "disagree": 0}, "on_each_pair's_order": {"agree": 1, "disagree": 0}, "mean_difference": -0.05, "mean_absolute_difference_as_percent_of_the_mean_size": 1.9, "mean_absolute_difference_in_changes_between_members_as_percent_of_their_mean_size": 2.1}, "rev-vdW-DF2 against r²SCAN+rVV10": {"on_each_member's_sign": {"agree": 2, "disagree": 0}, "on_each_pair's_order": {"agree": 1, "disagree": 0}, "mean_difference": -0.325, "mean_absolute_difference_as_percent_of_the_mean_size": 12.5, "mean_absolute_difference_in_changes_between_members_as_percent_of_their_mean_size": 16.0}, "RPBE against r²SCAN+rVV10": {"on_each_member's_sign": {"agree": 2, "disagree": 0}, "on_each_pair's_order": {"agree": 1, "disagree": 0}, "mean_difference": -0.6, "mean_absolute_difference_as_percent_of_the_mean_size": 23.2, "mean_absolute_difference_in_changes_between_members_as_percent_of_their_mean_size": 12.8}, "ωB97M-V on a cluster against r²SCAN+rVV10": {"on_each_member's_sign": {"agree": 2, "disagree": 0}, "on_each_pair's_order": {"agree": 1, "disagree": 0}, "mean_difference": 0.05, "mean_absolute_difference_as_percent_of_the_mean_size": 1.9, "mean_absolute_difference_in_changes_between_members_as_percent_of_their_mean_size": 2.1}}}]}